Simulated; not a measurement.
{"material": "amorphous Ta₇₂Si₁₇Ba₁₁ oxide", "family": "optical oxide films and glasses", "design": {"base": "Ta", "second": "Ba", "second_percent": 11, "third": "Si", "third_percent": 17, "fourth": null, "fourth_percent": 0}, "nominal_atomic_percent": {"Ba": 3.38, "O": 69.23, "Si": 5.23, "Ta": 22.15}, "method": "One cell of this glass, which learned potentials quenched from the melt and DFT then relaxed. One cell's values scatter about the glass's. Springs kept the hot anions from pairing. So fast a quench leaves more disorder than a real glass has, and the composition may really crystallise or unmix. VASP then calculated the cells in r²SCAN+rVV10 at one k-point, without spin. A cell counts as relaxed if no force is over 0.15 eV/Å. A learned potential proposes how the ions follow a strain or a field, and directions in which it slides are pinned. That can leave one cell's modulus a fifth too high. The moduli are Voigt's averages, an upper bound. Neighbours are counted within 1.32 times the cation's usual distance to its three nearest anions, and their means are over the cations. The mean bond length averages each kind of bond's median. The formation energy is from the elements' crystals and molecules, whose runs had their own cutoff and k-meshes, with no correction. The electrons' responses are plain r²SCAN's. The spectrum is of independent electrons on a finer mesh, with the empty bands raised by HSE06's shift. Tauc's line is fitted where α is 30,000 to 200,000 per cm, and no gap is given where it ends well below the cells' lowest transitions. The index is at 633 nm, from ε∞ in a finite field, with that spectrum's dispersion.", "check_against_measurements": {"summary": "Against measurements on dense films and bulk glasses of oxides and oxynitrides, this method's mean error, and its root-mean-square error in a change, were: density 1% low and 5% (45 cases); Young's modulus 18% low and 21% (29 cases); index 1% high and 3% (34 cases); dielectric constant κ 3% low and 37% (76 cases); Tauc gap 13% low and 23% (31 cases, and 1 with no value). Over amorphous materials of all sorts, they were 1% high and 2% for 50 bond lengths, and 1% high and 13% for 53 coordination numbers. No formation energy or thermal conductivity was compared.", "properties": {"density": {"bar": "met", "least_change_taken_as_resolved": "12%"}, "Young's modulus": {"bar": "missed, with an error in a change of 21% (23% among films), against a bar of 11% and 64% for predicting no change", "least_change_taken_as_resolved": "26%"}, "refractive index": {"bar": "missed, with an error in a change of 4.1% among films, against a bar of 3.5% and 19% for predicting no change", "least_change_taken_as_resolved": "7%"}, "dielectric constant κ": {"bar": "missed, with an error in a change of 37% (45% among films), against a bar of 15% and 90% for predicting no change", "least_change_taken_as_resolved": "57%"}, "Tauc gap": {"bar": "missed, with an error in a change of 23%, against a bar of 9% and 39% for predicting no change", "least_change_taken_as_resolved": "26%"}, "mean bond length": {"bar": "missed, with an error in a change of 2.7% among films, against a bar of 2% and 22% for predicting no change", "least_change_taken_as_resolved": "4%"}, "mean coordination number": {"bar": "missed, with an error in a change of 13% (15% among films), against a bar of 10% and 69% for predicting no change", "least_change_taken_as_resolved": "17%"}}}, "atoms_in_the_cell": {"Ba": 3, "O": 68, "Si": 5, "Ta": 22}, "density_g_per_cm3": 6.461, "youngs_modulus_gpa": 85.594, "mean_coordination": 5.7, "mean_bond_length_angstrom": 2.058, "formation_energy_ev_per_atom": -3.064, "bulk_modulus_gpa": 61.275, "shear_modulus_gpa": 33.773, "failures": [], "structure_from_the_learned_potential": {"cubic_cell_side_angstrom": 11.308, "positions_angstrom": {"Ba": [[7.977, 7.285, 10.837], [6.916, 11.279, 0.856], [4.822, 10.232, 4.759]], "O": [[6.18, 6.196, 7.433], [1.67, 1.31, 6.563], [2.836, 7.702, 5.926], [1.874, 10.132, 10.904], [3.148, 1.864, 3.746], [0.888, 6.098, 5.309], [10.53, 9.849, 10.865], [1.41, 1.765, 1.538], [3.381, 1.496, 8.739], [10.444, 4.885, 3.736], [1.814, 4.383, 1.031], [0.128, 8.314, 1.278], [6.534, 7.993, 4.948], [4.348, 9.184, 0.806], [7.773, 4.203, 3.615], [5.884, 1.833, 3.378], [10.614, 3.142, 1.342], [7.117, 0.876, 5.562], [3.925, 8.738, 9.495], [6.013, 0.267, 8.068], [2.584, 6.811, 3.394], [4.109, 6.242, 1.266], [2.171, 7.349, 11.131], [7.713, 6.919, 2.771], [1.938, 9.978, 7.275], [10.754, 2.139, 7.776], [6.232, 3.258, 5.488], [6.209, 2.152, 10.296], [10.906, 8.244, 6.711], [0.274, 3.608, 5.744], [4.922, 3.379, 7.982], [0.908, 8.586, 4.411], [2.252, 10.884, 4.736], [4.438, 9.375, 7.25], [4.789, 11.099, 10.344], [0.571, 10.608, 2.451], [4.358, 4.295, 3.094], [5.357, 6.686, 10.196], [6.727, 9.409, 10.269], [8.613, 9.054, 1.546], [9.825, 7.546, 3.994], [3.45, 3.821, 5.752], [6.689, 9.982, 3.086], [9.606, 3.935, 9.608], [0.73, 2.936, 10.476], [8.856, 7.187, 8.034], [4.448, 1.467, 6.091], [1.68, 4.318, 3.582], [1.2, 8.036, 8.784], [11.163, 10.977, 5.9], [7.701, 2.507, 8.006], [10.545, 7.257, 10.12], [9.581, 10.061, 3.549], [3.582, 6.41, 8.21], [3.592, 1.579, 0.268], [8.421, 2.371, 0.1], [9.191, 2.231, 5.286], [6.913, 4.783, 9.696], [6.83, 8.918, 7.748], [8.378, 6.033, 5.685], [1.847, 3.671, 8.113], [11.163, 5.318, 8.003], [8.53, 1.867, 2.621], [3.309, 11.056, 2.194], [9.835, 0.467, 1.068], [4.127, 4.22, 10.209], [0.338, 1.537, 4.083], [8.608, 8.974, 5.609]], "Si": [[0.855, 3.08, 0.795], [9.45, 2.019, 1.294], [1.817, 7.297, 4.742], [0.503, 4.705, 4.584], [1.518, 11.014, 6.159]], "Ta": [[7.343, 7.526, 6.626], [10.485, 9.097, 5.049], [1.738, 0.634, 3.058], [0.598, 8.522, 10.775], [5.047, 5.394, 8.764], [7.933, 8.745, 3.563], [10.317, 9.946, 1.519], [3.388, 10.884, 0.318], [3.057, 2.614, 7.176], [6.259, 1.759, 6.93], [3.992, 7.577, 11.228], [4.371, 2.382, 10.083], [7.545, 2.398, 4.16], [4.499, 2.891, 4.398], [10.896, 1.841, 5.772], [8.787, 5.806, 3.926], [2.919, 5.226, 2.376], [5.569, 9.883, 8.903], [0.023, 3.548, 8.814], [7.839, 3.215, 9.737], [2.943, 8.331, 7.74], [10.711, 7.095, 8.198]]}}, "structure_relaxed_by_dft": {"cubic_cell_side_angstrom": 11.305, "positions_angstrom": {"Ba": [[7.972, 7.237, 10.877], [6.928, 11.27, 0.843], [4.82, 10.241, 4.771]], "O": [[6.171, 6.194, 7.431], [1.666, 1.316, 6.561], [2.828, 7.714, 5.922], [1.88, 10.129, 10.907], [3.128, 1.877, 3.74], [0.882, 6.103, 5.311], [10.563, 9.873, 10.858], [1.409, 1.753, 1.528], [3.367, 1.496, 8.737], [10.441, 4.883, 3.739], [1.814, 4.386, 1.026], [0.108, 8.293, 1.27], [6.538, 7.971, 4.925], [4.38, 9.195, 0.798], [7.76, 4.196, 3.608], [5.87, 1.835, 3.379], [10.618, 3.158, 1.353], [7.115, 0.884, 5.563], [3.915, 8.747, 9.497], [5.992, 0.268, 8.061], [2.582, 6.821, 3.39], [4.145, 6.268, 1.288], [2.172, 7.333, 11.142], [7.707, 6.91, 2.745], [1.949, 9.986, 7.293], [10.756, 2.122, 7.786], [6.234, 3.262, 5.492], [6.231, 2.141, 10.283], [10.904, 8.249, 6.71], [0.29, 3.605, 5.745], [4.937, 3.353, 7.961], [0.884, 8.585, 4.407], [2.242, 10.88, 4.744], [4.443, 9.356, 7.244], [4.78, 11.128, 10.319], [0.577, 10.59, 2.448], [4.374, 4.299, 3.085], [5.346, 6.682, 10.185], [6.719, 9.383, 10.263], [8.606, 9.06, 1.546], [9.795, 7.557, 3.984], [3.458, 3.836, 5.75], [6.703, 10.012, 3.107], [9.613, 3.952, 9.608], [0.73, 2.924, 10.471], [8.829, 7.174, 8.025], [4.439, 1.469, 6.081], [1.695, 4.33, 3.584], [1.198, 8.033, 8.792], [11.155, 10.977, 5.916], [7.716, 2.497, 8.005], [10.528, 7.274, 10.108], [9.583, 10.072, 3.546], [3.58, 6.411, 8.213], [3.608, 1.58, 0.3], [8.423, 2.396, 0.113], [9.187, 2.251, 5.296], [6.907, 4.787, 9.688], [6.822, 8.928, 7.723], [8.372, 6.018, 5.682], [1.854, 3.678, 8.112], [11.155, 5.318, 7.992], [8.542, 1.865, 2.634], [3.309, 11.036, 2.209], [9.845, 0.477, 1.061], [4.141, 4.196, 10.193], [0.329, 1.525, 4.079], [8.598, 8.971, 5.61]], "Si": [[0.859, 3.079, 0.793], [9.457, 2.027, 1.3], [1.808, 7.302, 4.737], [0.507, 4.708, 4.583], [1.514, 11.013, 6.174]], "Ta": [[7.342, 7.513, 6.626], [10.469, 9.116, 5.05], [1.744, 0.634, 3.063], [0.609, 8.526, 10.764], [5.042, 5.374, 8.767], [7.923, 8.73, 3.559], [10.323, 9.942, 1.519], [3.395, 10.879, 0.33], [3.061, 2.615, 7.166], [6.252, 1.777, 6.945], [3.995, 7.578, 11.235], [4.383, 2.342, 10.087], [7.546, 2.383, 4.169], [4.499, 2.899, 4.389], [10.896, 1.843, 5.778], [8.777, 5.795, 3.917], [2.923, 5.23, 2.371], [5.561, 9.872, 8.897], [0.032, 3.545, 8.807], [7.85, 3.221, 9.735], [2.939, 8.322, 7.748], [10.692, 7.095, 8.195]]}}, "run_times": ["melt and quench on the learned potential PET-MAD-S 1.6 (with VASP's single points, to correct its pressure), 6 runs (98 to 101 atoms): 6,526 to 12,506 s each on 4 vCPUs (AMD EPYC).", "r²SCAN+rVV10 relaxation in VASP, 6 runs (98 to 101 atoms): 484 to 3,334 s each on 16 vCPUs (AMD EPYC).", "r²SCAN response to a field in VASP, 4 runs (98 to 101 atoms): 1,984 to 3,487 s each on 16 vCPUs (AMD EPYC).", "r²SCAN response to a field in VASP (again, by damped steps, as the Born charges had missed their sum rule) (98 atoms): 5,120 s on 16 vCPUs (AMD EPYC).", "r²SCAN+rVV10 force constants in VASP, 4 runs (98 to 101 atoms): 540 to 786 s each on 16 vCPUs (AMD EPYC, Intel Xeon).", "r²SCAN+rVV10 elastic constants in VASP, 6 runs (98 to 101 atoms): 887 to 2,064 s each on 16 vCPUs (AMD EPYC, Intel Xeon).", "HSE06 levels in VASP, 4 runs (98 to 101 atoms): 216 to 455 s each on 16 vCPUs (AMD EPYC, Intel Xeon).", "r²SCAN optical spectrum in VASP, 4 runs (98 to 101 atoms): 561 to 1,058 s each on 16 vCPUs (AMD EPYC, Intel Xeon)."]}